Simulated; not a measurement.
{"formula": "BaBi2Nb2O9", "space_group": "I4/mmm", "property": "infrared spectrum", "method": {"name": "r²SCAN, from the harmonic vibrations at Γ and the Born charges", "program": "dft", "known_error": "In our tests of r²SCAN on 200 measured infrared and Raman lines of 41 crystals, half of the frequencies were within 1.6% and nine in ten within 7%, soft ones worst, but no intensity was compared with a measurement."}, "notes": ["By symmetry, the optical modes are 4A1g + 2B1g + 6Eg, seen in Raman spectra alone; 6A2u + 7Eu, seen in infrared spectra alone; and B2u, seen in neither.", "The lines are at their harmonic, transverse frequencies, and a negative one is imaginary. Stability away from Γ wasn't calculated. Intensities are areas, averaged over directions and for a mole of the formula as it's written. A relative one has the largest as 100, and is null where symmetry forbids the line. Brackets give the direction of the field that is absorbed. Only the main shares of the kinetic energy are given. A line with no motion named may still stretch bonds.", "The values leave out spin–orbit coupling.", "The remaining notes are on the crystal's structure and ground state.", "The gap in r²SCAN is typically 20 to 30% too narrow, by our tests."], "caution": "Some of these results are doubtful; see the notes after them.", "values": {"infrared_active_lines": 13, "strongest_line_cm-1": null, "as_calculated_for_the_unstable_structure": {"strongest_line_cm-1": null, "its_intensity_km_per_mol": null, "total_intensity_km_per_mol": 26177, "highest_polar_longitudinal_frequency_cm-1": 794, "lines": [{"frequency_cm-1": -79, "symmetry": "Eu (⊥ c)", "relative_intensity": 100, "raman_active": false, "kinetic_energy": "O 62%, Bi 33%"}, {"frequency_cm-1": -13, "symmetry": "Eg", "relative_intensity": null, "raman_active": true, "kinetic_energy": "Bi 82%"}, {"frequency_cm-1": 42, "symmetry": "A2u (∥ c)", "relative_intensity": 8, "raman_active": false, "kinetic_energy": "Bi 46%, O 26%, Ba 21%"}, {"frequency_cm-1": 62, "symmetry": "Eu (⊥ c)", "relative_intensity": 76, "raman_active": false, "kinetic_energy": "Nb 59%, Bi 17%, O 17%"}, {"frequency_cm-1": 76, "symmetry": "Eg", "relative_intensity": null, "raman_active": true, "kinetic_energy": "Nb 93%"}, {"frequency_cm-1": 126, "symmetry": "Eu (⊥ c)", "relative_intensity": 1, "raman_active": false, "kinetic_energy": "Ba 63%, O 20%, Nb 17%"}, {"frequency_cm-1": 140, "symmetry": "A1g", "relative_intensity": null, "raman_active": true, "kinetic_energy": "Bi 48%, Nb 36%, O 16%"}, {"frequency_cm-1": 141, "symmetry": "Eg", "relative_intensity": null, "raman_active": true, "kinetic_energy": "O 90%"}, {"frequency_cm-1": 163, "symmetry": "A2u (∥ c)", "relative_intensity": 0, "raman_active": false, "kinetic_energy": "Ba 57%, Nb 33%"}, {"frequency_cm-1": 168, "symmetry": "A1g", "relative_intensity": null, "raman_active": true, "kinetic_energy": "Bi 52%, Nb 34%"}, {"frequency_cm-1": 176, "symmetry": "Eu (⊥ c)", "relative_intensity": 3, "raman_active": false, "kinetic_energy": "O 88%"}, {"frequency_cm-1": 208, "symmetry": "Eg", "relative_intensity": null, "raman_active": true, "kinetic_energy": "O 96%"}, {"frequency_cm-1": 259, "symmetry": "A2u (∥ c)", "relative_intensity": 67, "raman_active": false, "kinetic_energy": "O 65%, Nb 29%", "motion": "stretches Nb–O"}, {"frequency_cm-1": 263, "symmetry": "B2u", "relative_intensity": null, "raman_active": false, "kinetic_energy": "O 100%"}, {"frequency_cm-1": 285, "symmetry": "B1g", "relative_intensity": null, "raman_active": true, "kinetic_energy": "O 100%"}, {"frequency_cm-1": 302, "symmetry": "Eu (⊥ c)", "relative_intensity": 0, "raman_active": false, "kinetic_energy": "O 99%"}, {"frequency_cm-1": 330, "symmetry": "Eu (⊥ c)", "relative_intensity": 18, "raman_active": false, "kinetic_energy": "O 98%"}, {"frequency_cm-1": 420, "symmetry": "B1g", "relative_intensity": null, "raman_active": true, "kinetic_energy": "O 100%"}, {"frequency_cm-1": 433, "symmetry": "A1g", "relative_intensity": null, "raman_active": true, "kinetic_energy": "O 84%, Nb 16%"}, {"frequency_cm-1": 438, "symmetry": "A2u (∥ c)", "relative_intensity": 4, "raman_active": false, "kinetic_energy": "O 96%"}, {"frequency_cm-1": 448, "symmetry": "Eg", "relative_intensity": null, "raman_active": true, "kinetic_energy": "O 100%"}, {"frequency_cm-1": 532, "symmetry": "Eg", "relative_intensity": null, "raman_active": true, "kinetic_energy": "O 100%", "motion": "stretches Nb–O"}, {"frequency_cm-1": 537, "symmetry": "A2u (∥ c)", "relative_intensity": 0, "raman_active": false, "kinetic_energy": "O 94%", "motion": "stretches Nb–O"}, {"frequency_cm-1": 543, "symmetry": "Eu (⊥ c)", "relative_intensity": 66, "raman_active": false, "kinetic_energy": "O 100%", "motion": "stretches Nb–O"}, {"frequency_cm-1": 730, "symmetry": "A2u (∥ c)", "relative_intensity": 14, "raman_active": false, "kinetic_energy": "O 94%", "motion": "stretches Nb–O"}, {"frequency_cm-1": 794, "symmetry": "A1g", "relative_intensity": null, "raman_active": true, "kinetic_energy": "O 86%", "motion": "stretches Nb–O"}]}}, "structure": {"cell": {"a": 3.943, "c": 24.663}, "sites": [["Ba", "2a", 0, 0, 0], ["Bi", "4e", 0, 0, 0.2012], ["Nb", "4e", 0, 0, 0.4105], ["O", "2b", 0, 0, 0.5], ["O", "4d", 0, 0.5, 0.25], ["O", "4e", 0, 0, 0.3351], ["O", "8g", 0, 0.5, 0.0822]], "relaxed_in": "r²SCAN", "starting_structure": "a calculated one from the Open Quantum Materials Database"}, "ground_state": {"method": "r²SCAN", "program": "dft", "energy_above_hull_meV_per_atom": 21, "magnetic_order": "none"}, "notes_on_the_results": {"notes": ["The mode at 79i cm⁻¹ would give the strongest line if its frequency were real. No line or strength counts as a value, since the structure is unstable.", "The Born charges, as means over directions and each element's atoms, are 2.78 for Ba, 4.73 for Bi, 8.18 for Nb and −3.18 for O.", "An imaginary frequency means that in r²SCAN the crystal would distort along that vibration. Moving the atoms along the vibration at 79i cm⁻¹ would lower the space group to Imm2 or Fmm2, or further, depending on how its components are combined.", "The remaining notes are on the crystal's structure and ground state.", "The crystal lies 21 meV per atom above another structure of this formula, one from the Materials Project in space group Cmc2_1."]}, "run_times": {"this_property": ["r²SCAN DFPT Γ-point phonons, permittivity and Born charges with their ground state (14 atoms, 100 k-points, further k-points of its own for the field's response): 42 s on 16 vCPUs (AMD EPYC)."]}}